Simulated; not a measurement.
{"formula": "IrZn5", "space_group": "Cmmm", "property": "relaxed structure and formation energy", "method": {"name": "r²SCAN", "program": "dft", "known_error": "On alloys and other crystals with few anions or none in our tests, it missed measured formation enthalpies by 0.05 eV per atom and volumes by 1.5% on average. Its competing phases and elements may have used any of our builds. Put on one zero, their energies agreed within 0.13 meV per atom in nine of ten, but about one magnetic run in fifty ended in another state."}, "notes": ["A learned potential took the relaxation's first steps, and DFT finished it. No distortion of lower symmetry was looked for, except any that an order of spins or orbitals brings, so the crystal may be unstable against one.", "The values with spin–orbit coupling rest on a further run, with no atom moved. All the others leave it out.", "The hull is built from a list of measured and predicted phases of these elements, in the same method. Most of those were relaxed by a learned potential and then loosely by DFT, which in a few left the potential's cell as it was.", "In our tests the cohesive energies of 22 transition metals missed by 0.4 eV per atom on average, and a compound carries its elements' errors in proportion.", "The states at the Fermi level are averaged over about 0.1 eV.", "A label such as Zn1 counts that element's sites, in the structure's order.", "The formation energy is relative to fcc Ir and hcp Zn.", "Our list of phases has no other structure of this formula, so none was compared."], "values": {"formation_energy_eV_per_atom": -0.165, "energy_above_hull_meV_per_atom": 67, "cohesive_energy_eV_per_atom": 2.58, "band_gap_eV": 0.0, "states_at_fermi_level_per_eV_per_atom": 0.28, "unenhanced_sommerfeld_coefficient_mJ_per_K2_per_mol_of_atoms": 0.67, "density_g_per_cm3": 10.45, "volume_Å3_per_atom": 13.75, "magnetic_order": "none", "formation_energy_with_spin_orbit_eV_per_atom": -0.157, "band_gap_with_spin_orbit_eV": 0.0, "states_at_fermi_level_with_spin_orbit_per_eV_per_atom": 0.28, "dimensions_of_bonding": 3, "is_polar": false, "nearest_neighbours_Å": {"Zn–Zn": 2.66, "Ir–Zn": 2.67}, "neighbours": {"Ir": "12 Zn (4 at 2.67, 4 at 2.68 and 4 at 2.69 Å) [cuboctahedron]", "Zn1": "8 Zn (4 at 2.66 and 4 at 2.71 Å) and 4 Ir at 2.67 Å [cuboctahedron]", "Zn2": "10 Zn at 2.66 to 2.78 Å and 2 Ir at 2.68 Å [cuboctahedron]", "Zn3": "10 Zn at 2.67 to 2.73 Å and 2 Ir at 2.69 Å [cuboctahedron]"}, "shortest_distances_of_other_pairs_Å": {"Ir–Ir": 3.75}, "lowest_mixture_of_other_formulas": [{"formula": "Ir2Zn11", "space_group": "I-43m", "share_of_atoms": 0.722, "formation_energy_eV_per_atom": -0.225, "structure_is_from": "the Materials Project"}, {"formula": "IrZn4", "space_group": "C2/c", "share_of_atoms": 0.278, "formation_energy_eV_per_atom": -0.25, "structure_is_by_analogy": true}], "energy_above_that_mixture_meV_per_atom": 67}, "structure": {"cell": {"a": 3.802, "b": 11.584, "c": 3.747}, "sites": [["Ir", "2a", 0, 0, 0], ["Zn", "2c", 0.5, 0, 0.5], ["Zn", "4i", 0, 0.3374, 0], ["Zn", "4j", 0, 0.1662, 0.5]], "relaxed_in": "r²SCAN", "before_relaxation": {"source": "a calculated one from the Alexandria database", "space_group": "Cmmm", "cell": {"a": 3.833, "b": 11.707, "c": 3.839}, "sites": [["Ir", "2a", 0, 0, 0], ["Zn", "2c", 0.5, 0, 0.5], ["Zn", "4i", 0, 0.3375, 0], ["Zn", "4j", 0, 0.1658, 0.5]]}}, "notes_on_the_results": {"notes": ["No lower state came from starting with parallel or opposed spins."]}, "run_times": {"relaxation_and_ground_state": ["The learned potential PET-MAD, first guess at the structure, which DFT may not use (6 atoms): 12 s on 4 vCPUs (AMD EPYC).", "r²SCAN single point, 10 runs: from 7 s (6 atoms, 378 k-points, light settings) to 16 s (12 atoms, 200 k-points, spin-polarised, light settings) on 4 vCPUs, summing to 1.8 min.", "r²SCAN single point, 2 runs (12 atoms, spin-polarised, light settings): 8 s (200 k-points) and 10 s (270 k-points) on 16 vCPUs (AMD EPYC).", "r²SCAN relaxation (6 atoms, 480 k-points, 8 steps): 21 s on 4 vCPUs (AMD EPYC).", "r²SCAN relaxation (6 atoms, 972 k-points, 6 steps): 13 s on 16 vCPUs (AMD EPYC).", "r²SCAN single point with band energies (6 atoms, 540 k-points, bands at 375 k-points): 20 s on 4 vCPUs (AMD EPYC).", "r²SCAN single point with density of states (6 atoms, 256 k-points, 2,048-point k-mesh for the density of states): 15 s on 4 vCPUs (AMD EPYC).", "r²SCAN+SOC single point with density of states (6 atoms, 256 k-points, 2,048-point k-mesh for the density of states): 23 s on 16 vCPUs (AMD EPYC).", "Together these used 26 vCPU-minutes."]}}